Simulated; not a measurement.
{"formula": "Sb2O3", "space_group": "Fd-3m", "property": "relaxed structure and ground state", "method": {"name": "B3LYP", "program": "dft", "in_general": "The crystal is relaxed with density functional theory in a plane-wave PAW code, using B3LYP, a hybrid functional that was fitted to molecules, with a fifth of exact exchange, with spin. DFT starts from a learned potential's guess (PET-MAD or PET-OMat) where that lies near the starting structure, and from the starting structure too where the guess goes far. A few collinear magnetic orders are tried wherever a moment survives, and the relaxation keeps the starting symmetry unless such an order lowers it. All this is at 0 K, for perfectly ordered crystals, without zero-point energy, spin–orbit coupling, a Hubbard U or long-range dispersion forces. Here r²SCAN relaxes each crystal first and searches its magnetic orders. B3LYP then relaxes it again on a coarser k-mesh, and its energy is corrected to the usual mesh by the change that r²SCAN shows between the two. In HSE06, where we tested it, that leaves an error of about 2 meV per atom in an insulator, and up to 20 in a metal. Where both functionals give a crystal no moments and a gap of over 0.15 eV, and r²SCAN shows that the coarser mesh displaces its structure, that is corrected in the same way."}, "caution": "Some of these results are doubtful; see the notes after them.", "structure": {"origin_choice": 2, "cell": {"a": 11.935}, "sites": [["Sb", "32e", 0.232, 0.232, 0.232], ["O", "48f", 0.3005, 0.125, 0.125]], "relaxed_in": "B3LYP", "starting_structure": "a measured one from the Crystallography Open Database", "before_relaxation": {"space_group": "Fd-3m", "origin_choice": 2, "cell": {"a": 11.152}, "sites": [["Sb", "32e", 0.2397, 0.2397, 0.2397], ["O", "48f", 0.3113, 0.125, 0.125]]}}, "values": {"volume_Å3_per_atom": 21.25, "density_g_per_cm3": 4.56, "band_gap_eV": 5.06, "least_direct_gap_eV": 5.14, "magnetic_order": "none"}, "measured": ["Measured at an unlisted temperature: a = 11.152 Å (Svensson, Acta Crystallographica B, 1975; COD 9007609). The relaxed volume is 22.6% larger. In the measured cell, the relaxed fractional coordinates put every atom within 0.15 Å of its measured place."], "notes_on_the_results": {"notes": ["Relaxed Sb₂O₃: space group Fd-3m, 20 atoms in the primitive cell, 21.25 Å³ per atom, 4.56 g/cm³", "Neighbours: Sb has 3 O at 1.98 Å [SbO₃ trigonal pyramid]. O has 2 Sb at 1.98 Å (131° apart). The shortest Sb–Sb distance is 3.61 Å.", "The strongest bonds, judged by their lengths, form separate Sb₄O₆ groups, and the shortest contact between those is O–O at 3.24 Å.", "Elemental Sb couldn't be calculated in B3LYP, so there is no formation energy.", "Magnetism: no moments.", "r²SCAN had relaxed the crystal to 18.03 Å³ per atom.", "Band gap (B3LYP): 5.06 eV, indirect, from a point near k = (0.93, 0.27, 0.27) to a point near k = (0.23, 0, 0). The least direct gap is 5.14 eV, at a point near k = (0.36, 0, 0). On this structure r²SCAN's gap is 3.95 eV, and its least direct gap is 4.02 eV. Here k is in the reciprocal axes of the conventional cell."], "on_the_method": {"caveats": ["Its layers, chains or molecules are all but unbound in this functional, so its volume probably depends on where the relaxation stopped."]}}, "run_times": {"this_calculation": ["r²SCAN single point, 3 runs (20 atoms): from 3 s (2×2×2 k-mesh) to 9 s (3×3×3 k-mesh, spin-polarised) on 4 vCPUs (AMD EPYC), summing to 18 s.", "r²SCAN relaxation (20 atoms, 3×3×3 k-mesh, 7 steps): 7 s on 4 vCPUs (AMD EPYC).", "r²SCAN relaxation (20 atoms, 5×5×5 k-mesh, 2 steps): 4 s on 16 vCPUs (AMD EPYC).", "B3LYP relaxation (20 atoms, 2×2×2 k-mesh, 8 steps): 30 s on 16 vCPUs (Intel Xeon).", "r²SCAN single point with band energies, 3 runs (20 atoms, 3×3×3 k-mesh): from 6 s (bands at 6 k-points) to 8 s (bands at 22 k-points) on 4 vCPUs (AMD EPYC), summing to 21 s.", "B3LYP single point with band energies (20 atoms, 16 k-points, bands at 3 k-points): 22 s on 16 vCPUs (AMD EPYC).", "Together these used 18 vCPU-minutes."]}}